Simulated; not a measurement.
{"formula": "Rh5Cu2SiB2", "space_group": "P4/mbm", "property": "orbital make-up of the electronic states", "method": {"name": "r²SCAN, with Löwdin's projections of the states", "program": "our DFT code", "known_error": "In our tests on 61 crystals, our DFT code and VASP agreed within 0.05 eV on a centre and 1 point on a share nine times in ten, but another choice of orbitals often changes a share by 10 to 60% of itself, and typically moves a centre by 0.1 eV, or by 0.3 for an early metal's d and 0.7 for a metal's p."}, "notes": ["Our DFT code projects the states on free atoms' orbitals, made orthogonal by Löwdin's method, and our own script averages over energy, so counts and shares are approximate.", "A shell's centre is the mean energy of the middle 80% of its filled states, over all its element's atoms, and its marks are the means around their 10% and 90% points. Its count includes its share of the bonds, so a formally empty shell has one too.", "Energies are from the Fermi level, and states are counted down to −12 eV, or −17 for Si 3p and B 2p. A shell may have gaps between its marks, so its centre is a mean and needn't be a level. Weight in a distant band can pull a mark far out, and the centre too.", "Densities of states are of both spins, and are converged to about 5%, except beside narrow peaks and in dips. Those at the Fermi level are averaged over about 0.1 eV, so beside a steep edge they take in its tail.", "The rest of the states lies in shells that aren't named, such as most elements' outer s, or in no orbital, as between the atoms. Most metals' empty p shells aren't projected on, so their neighbours' counts and shares take in part of that weight."], "values": {"filled_shells": {"Rh 4d": {"electrons_per_atom": 8.3, "centre_eV": -3.03, "lower_mark_eV": -6.0, "upper_mark_eV": -0.7}, "Cu 3d": {"electrons_per_atom": 9.7, "centre_eV": -2.07, "lower_mark_eV": -3.5, "upper_mark_eV": -0.8}, "Si 3p": {"electrons_per_atom": 2.7, "centre_eV": -4.77, "lower_mark_eV": -7.8, "upper_mark_eV": -1.7}, "B 2p": {"electrons_per_atom": 2.3, "centre_eV": -4.85, "lower_mark_eV": -6.8, "upper_mark_eV": -1.9}}, "states_at_the_fermi_level_per_eV_per_atom": 0.39, "mean_states_per_eV_per_atom_in_ranges_from_the_fermi_level": {"−1.5 to 0 eV": 1.1, "−0.3 to 0 eV": 0.54, "0 to 0.3 eV": 0.32, "0 to 1.5 eV": 0.27}, "shares_at_the_fermi_level_percent": {"Rh 4d": 64, "Cu 3d": 14, "B 2p": 7, "Si 3p": 5, "the rest": 9}, "states_at_the_fermi_level_per_eV_per_atom_of_its_element": {"Rh 4d": 0.5, "Cu 3d": 0.28, "Si 3p": 0.18, "B 2p": 0.14}}, "structure": {"cell": {"a": 9.179, "c": 2.812}, "sites": [["Rh", "2c", 0, 0.5, 0.5], ["Rh", "8j", 0.0708, 0.2078, 0.5], ["Cu", "4g", 0.1762, 0.6762, 0], ["Si", "2a", 0, 0, 0], ["B", "4g", 0.3721, 0.8721, 0]], "relaxed_in": "r²SCAN", "starting_structure": "a calculated one from the Alexandria database"}, "ground_state": {"method": "r²SCAN", "program": "our DFT code", "energy_above_hull_meV_per_atom": 28, "magnetic_order": "none"}, "notes_on_the_results": {"notes": ["Within 1.5 eV of the Fermi level the density of states, per eV and atom and averaged over about 0.1 eV, is highest (1.48) at −0.60 eV. Within 1.5 eV of the Fermi level it is lowest (0.21) at +0.75 eV."]}, "run_times": {"this_property": ["Our DFT code, r²SCAN single point with density of states (20 atoms, 208 k-points, 1,127-point k-mesh for the density of states): 25 s on 16 vCPUs (AMD EPYC)."]}}